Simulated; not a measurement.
{"formula": "Sr7Ca2", "space_group": "P-31m", "property": "relaxed structure and formation energy", "method": {"name": "r²SCAN", "program": "dft", "known_error": "On alloys and other crystals with few anions or none in our tests, it missed measured formation enthalpies by 0.05 eV per atom and volumes by 1.5% on average. Its competing phases and elements may have used any of our builds. Put on one zero, their energies agreed within 0.13 meV per atom in nine of ten, but about one magnetic run in fifty ended in another state."}, "notes": ["A learned potential took the relaxation's first steps, and DFT finished it. No distortion of lower symmetry was looked for, except any that an order of spins or orbitals brings, so the crystal may be unstable against one.", "A label such as Sr1 counts that element's sites, in the structure's order.", "Our list of phases has no other structure of this formula, so none was compared."], "caution": "Some of these results are doubtful; see the notes after them.", "structure": {"cell": {"a": 7.352, "c": 10.381}, "sites": [["Sr", "1a", 0, 0, 0], ["Sr", "6k", 0.3359, 0, 0.3284], ["Ca", "2c", "1/3", "2/3", 0]], "relaxed_in": "r²SCAN", "before_relaxation": {"source": "a calculated one from the Alexandria database", "space_group": "P-31m", "cell": {"a": 7.256, "c": 10.196}, "sites": [["Sr", "1a", 0, 0, 0], ["Sr", "6k", 0.3361, 0, 0.3281], ["Ca", "2c", "1/3", "2/3", 0]]}}, "values": {"formation_energy_eV_per_atom": null, "energy_above_hull_meV_per_atom": null, "cohesive_energy_eV_per_atom": 1.88, "band_gap_eV": 0.0, "states_at_fermi_level_per_eV_per_atom": 0.4, "unenhanced_sommerfeld_coefficient_mJ_per_K2_per_mol_of_atoms": 0.95, "density_g_per_cm3": 2.37, "volume_Å3_per_atom": 53.99, "magnetic_order": "ferrimagnetic", "kind_of_order_is_decided_in_this_method": true, "net_moment_μB_per_formula_unit": 0.1, "dimensions_of_bonding": 3, "is_polar": false, "nearest_neighbours_Å": {"Sr–Ca": 4.19, "Sr–Sr": 4.21}, "neighbours": {"Sr1": "6 Sr at 4.21 Å and 6 Ca at 4.24 Å [cuboctahedron]", "Sr2": "2 Ca at 4.19 Å and 10 Sr at 4.21 to 4.33 Å [cuboctahedron]", "Ca": "9 Sr (6 at 4.19 and 3 at 4.24 Å) and 3 Ca at 4.24 Å [cuboctahedron]"}, "lowest_mixture_of_other_formulas": null, "energy_above_that_mixture_meV_per_atom": null}, "notes_on_the_results": {"notes": ["The hull is built from a list of measured and predicted phases of these elements, in the same method. Most of those were relaxed by a learned potential and then loosely by DFT, which in a few left the potential's cell as it was. Unlike the crystal, the competing phases and elements weren't searched for opposed orders of spins that no one atom holds, which could lower some of them.", "The states at the Fermi level are averaged over about 0.1 eV. Its bands overlap so little that this average may be what gives it most of them, so they and the Sommerfeld coefficient are only rough.", "The formation energy is relative to fcc Sr (ferromagnetic in r²SCAN, unlike the real metal; the moments lower that metal by about 8 meV per Sr atom) and fcc Ca. The magnetic state that is counted for Sr may not be the lowest in this method, and a lower one would raise the formation energy.", "The relaxed crystal is itself among the listed phases, one from Alexandria.", "Each spin is spread over several atoms or lies between them. The spin density's absolute value adds up to 5.09 μB per formula unit, and the moments within atomic spheres, without their signs, to 0.15. The state that counts as parallel spins has a net moment of 1.16 μB per formula unit, though part of that state's own spin density is opposed, so that its absolute value adds up to 3.62. DFT often gives a metal weak moments that the real one lacks, so this one's may not be real.", "Any gap is under 0.05 eV, as the valence and conduction bands touch or nearly do."]}, "run_times": {"relaxation_and_ground_state": ["The learned potential PET-MAD, first guess at the structure, which DFT may not use (9 atoms): 10 s on 4 vCPUs (Intel Xeon).", "r²SCAN single point, 7 runs (9 atoms): from 9 s (81 k-points, light settings) to 4.0 min (81 k-points, spin-polarised, light settings) on 4 vCPUs, summing to 7.5 min.", "r²SCAN single point, 4 runs (spin-polarised, light settings): from 21 s (9 atoms, 81 k-points) to 47 s (18 atoms, 48 k-points) on 16 vCPUs (AMD EPYC), summing to 2.0 min.", "r²SCAN relaxation, 5 runs (9 atoms): from 8 s (81 k-points, 4 steps) to 36 s (245 k-points, spin-polarised, 2 steps) on 16 vCPUs (AMD EPYC), summing to 93 s.", "r²SCAN single point, 13 runs (spin-polarised): from 19 s (9 atoms, 48 k-points, light settings) to 13 min (9 atoms, 245 k-points) on 4 vCPUs (Intel Xeon), summing to 34 min.", "r²SCAN relaxation, 3 runs (9 atoms, spin-polarised): from 5.3 min (81 k-points, 5 steps) to 10 min (245 k-points, 2 steps) on 4 vCPUs (Intel Xeon), summing to 24 min.", "r²SCAN single point with band energies, 4 runs (9 atoms, 245 k-points, spin-polarised): from 5.7 min (bands at 75 k-points) to 16 min (bands at 21 k-points) on 4 vCPUs (Intel Xeon), summing to 42 min.", "Together these used 8.1 vCPU-hours."]}}